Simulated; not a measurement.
{"property": "formation energy and charge levels of a defect in a 2D semiconductor or insulator", "host": "monolayer h-BN (honeycomb)", "formula": "BN", "defect": "Y on a site of N", "symbol": "Y_N", "series": ["Atoms on a site of N, in monolayer h-BN, with what is put in changing", "Monolayers with Y on the site of an anion, with the host changing"], "method": "Plane-wave PAW DFT in our DFT code, on a free-standing monolayer that repeats only in its plane, with no symmetry and no vibrations. r²SCAN+rVV10 made 103 rough relaxations in a cell of 50 sites at one k-point, from different sites, remade bonds, random moves and net spins, and from the lowest neutral shapes among 120 relaxations in the learned potential PET-MAD and in another. r²SCAN+rVV10 relaxed the lowest few at each charge in the main cell of 162 sites at Γ, and HSE06, which has no dispersion here, relaxed the lowest few of those, and each charge's shape at the next. r²SCAN+rVV10 also tried HSE06's lowest. rev-vdW-DF2 relaxed only r²SCAN+rVV10's lowest, or failing that HSE06's. Each of these three functionals has its own lattice, which is held. Forces were brought under 0.025 eV/Å. The charges from −2 to +2 were tried. The screened hybrid is a single point on HSE06's structure. It is r²SCAN with a share of exact exchange that follows the sheet's calculated screening, from 18% at short range to 100% at long range. Spin–orbit coupling is only in the values that name it, which are single points with any moment along the normal. Each listed charge's lowest state in the main cell was tested by our DFT code's search for lower electronic states. A charged cell is corrected to a lone defect by our own form of the dielectric-slab correction (after Komsa and others, Phys. Rev. X 4, 031044), with r²SCAN+rVV10's static polarisabilities and the far atoms' potentials.", "lab_check_and_known_error": "This kind missed its lab check for levels, sites and ionisation energies, and passed it for the type of doping. The levels were measured by tunnelling in Mo and W dichalcogenides on substrates, while these sheets are free, and are themselves uncertain by 0.1 to 0.35 eV. With spin–orbit shifts added, HSE06's one-electron levels missed 21 measured depths by 0.30 eV on average (14% of the gap, against a mark of 10%), mostly by being shallower, and ordered 87% of clearly different pairs rightly. Its charge transition levels missed 12 by 0.29 eV (15%), the screened hybrid's by 0.27 (14%), and both ordered only 55% rightly. HSE06 had the measured type of doping in 24 of 26 cases, and the site, shape or spin in 10 of 14, some of them measured on thicker crystals, and two hosts' ionisation energies missed by 3% on average. Before doubtful measurements were set aside those were 25 of 29, 10 of 15 and, for three hosts, 6%. No formation energy was checked against a measurement. In r²SCAN+rVV10, and mostly in Mo and W dichalcogenides, a cell about twice as large moved formation energies and levels by 0.02 eV on average (under 1% of the mean energy or gap), though a shallow carrier's can move by 0.2. In that functional VASP repeated 49 formation energies to 0.02 eV on average (0.7% of their mean size), and 99 levels to under 0.01 eV (0.3% of the gap). In 59 cases from across this kind, a search with three times the starts found an HSE06 state that was over 0.1 eV lower (4% of a typical gap) at 10 of 195 charges, by up to 0.85 eV, though at none in a Mo or W dichalcogenide.", "definitions": "A defect counts as named while its guests stay near their sites and no other atom leaves its own by most of a bond. Other defects of the same atoms, such as swaps, weren't searched in full. Charge transition levels are thermodynamic, between the lowest shapes and spins found at each charge, and include the weakly screened energy of charging a sheet in vacuum. Of the band gaps, only the screened hybrid's and G₀W₀'s have that energy too, so a level just beyond another method's edge (a negative depth) can be inside a free sheet's gap. The screened hybrid's depths can be a few tenths of an eV too large, as its gap is mostly wider than G₀W₀'s and lacks spin–orbit coupling. A substrate or a dielectric would narrow the gap, and make donors and acceptors shallower. A carrier spreads over the cell if its mean weight on the outer half of the atoms is over 60% of that on all. A charge that is only such a carrier isn't counted, and a method that doesn't hold a charge has no value for its levels. A defect that is positive at mid-gap acts as a donor, and one that is negative as an acceptor, while a neutral one may still be a deep trap. There two charges are given where a level lies within 0.1 eV, and a neutral defect's spread carrier counts as given up. The screening length is 2π times the in-plane polarisability. One-electron levels are Kohn–Sham eigenvalues above that method's valence band, aligned by the far atoms with no charge correction. They're among the ten bands on either side of the last filled one, less those that spread over the cell. Without spin or spin–orbit coupling each holds two electrons. HSE06's solid reservoirs have r²SCAN+rVV10's cells, which are scaled to its own minimum unless they hold layers, chains or molecules. In a limit that is rich in one of the host's elements, the monolayer sets the other's, and no further compound is considered. A method in which the monolayer is unstable against its elements has no such limits. Heights count from the bent sheet, and nearest atoms are in Å from the defect's middle, with z along the normal. Moments are Hirshfeld's. A small v is a vacancy.", "notes": ["The bottom of this sheet's conduction band is a weakly bound state near the vacuum level, so depths from it are less sure.", "In HSE06 and r²SCAN+rVV10 neutral Y_N is metastable, since the same atoms are lower as another defect, which is described at the end. No barrier between them was calculated, and no other neutral value is of that form.", "Y_N(+2) bends or strains the whole cell, so its energy depends on the cell's size.", "Y_N(0) is counted, in r²SCAN+rVV10 and the runs that start from it, with a net spin of 2 μB (but nearer 0 with spin–orbit coupling, where it's free).", "Y_N(0) has another spin within 0.05 eV in HSE06, so its spin is undecided.", "Y_N(0) ended with other moments in r²SCAN+rVV10 with spin–orbit coupling than it started with.", "In HSE06 the level to the charge -2 lies well inside the conduction band, and isn't listed."], "host_values": {"lattice_constants_Å": {"HSE06": [2.495], "r²SCAN+rVV10": [2.499], "rev-vdW-DF2": [2.509]}, "bonds_in_HSE06_Å": {"B–N": [1.44]}, "band_gap_eV": {"HSE06": 5.67, "screened hybrid": 7.72, "r²SCAN+rVV10": 5.21, "rev-vdW-DF2": 4.36, "r²SCAN+rVV10 with spin–orbit coupling": 5.21, "G₀W₀ from r²SCAN, on HSE06's structure": 7.34}, "valence_band_from_the_vacuum_eV": {"HSE06": -6.57, "screened hybrid": -7.85, "r²SCAN+rVV10": -6.04, "rev-vdW-DF2": -5.97, "r²SCAN+rVV10 with spin–orbit coupling": -6.04}, "static_screening_length_in_r²SCAN+rVV10_Å": 8.6, "formation_energy_eV_per_formula_unit": {"HSE06": -2.67, "r²SCAN+rVV10": -2.69, "rev-vdW-DF2": -2.55}}, "formation_energy_when_neutral_eV": {"caution": "Some of these results are doubtful; see the notes after them.", "from hcp Y and N₂ gas": {"HSE06": 9.83, "r²SCAN+rVV10": 9.81, "rev-vdW-DF2": 9.48}, "on the two limits": "They are lower bounds, since a guest's own compounds with the host's elements may form first, which can raise them by several eV.", "B-rich, with Y from hcp Y": {"HSE06": 7.16, "r²SCAN+rVV10": 7.12, "rev-vdW-DF2": 6.93}, "N-rich, with Y from hcp Y": {"HSE06": 9.83, "r²SCAN+rVV10": 9.81, "rev-vdW-DF2": 9.48}, "notes_on_the_results": {"caution": ["At the charge 0, r²SCAN+rVV10 has another shape or spin than HSE06, and rev-vdW-DF2 starts from that. At the charge 0 the same atoms were 1.3 eV lower as another defect, in HSE06, which isn't counted."]}}, "charge_with_the_Fermi_level_at_mid_gap": {"HSE06": "0", "screened hybrid": "0", "r²SCAN+rVV10": "0", "rev-vdW-DF2": "0"}, "charges_stable_within_the_gap": {"HSE06": [1, 0, -1], "screened hybrid": [2, 1, 0, -1]}, "charge_transition_levels": [{"transition": "(+2/+1)", "from_the_vacuum_eV": {"HSE06": -7.02, "screened hybrid": -7.12, "r²SCAN+rVV10": -7.03, "rev-vdW-DF2": -7.11, "r²SCAN+rVV10 with spin–orbit coupling": -7.03}, "above_the_valence_band_eV": {"HSE06": -0.45, "screened hybrid": 0.72, "r²SCAN+rVV10": -0.99, "rev-vdW-DF2": -1.14, "r²SCAN+rVV10 with spin–orbit coupling": -0.99}, "below_the_conduction_band_eV": {"HSE06": 6.12, "screened hybrid": 7.0, "r²SCAN+rVV10": 6.19, "rev-vdW-DF2": 5.5, "r²SCAN+rVV10 with spin–orbit coupling": 6.19}}, {"transition": "(+1/0)", "caution": "Some of these results are doubtful; see the notes after them.", "from_the_vacuum_eV": {"HSE06": -4.4, "screened hybrid": -4.36, "r²SCAN+rVV10": -4.42, "rev-vdW-DF2": -4.59, "r²SCAN+rVV10 with spin–orbit coupling": -4.37}, "above_the_valence_band_eV": {"HSE06": 2.17, "screened hybrid": 3.48, "r²SCAN+rVV10": 1.63, "rev-vdW-DF2": 1.38, "r²SCAN+rVV10 with spin–orbit coupling": 1.67}, "below_the_conduction_band_eV": {"HSE06": 3.5, "screened hybrid": 4.24, "r²SCAN+rVV10": 3.58, "rev-vdW-DF2": 2.98, "r²SCAN+rVV10 with spin–orbit coupling": 3.54}, "notes_on_the_results": {"caution": ["At the charge 0, r²SCAN+rVV10 has another shape or spin than HSE06, and rev-vdW-DF2 starts from that. At the charge 0 the same atoms were 1.3 eV lower as another defect, in HSE06, which isn't counted."]}}, {"transition": "(0/-1)", "caution": "Some of these results are doubtful; see the notes after them.", "from_the_vacuum_eV": {"HSE06": -1.98, "screened hybrid": -2.06, "r²SCAN+rVV10": -1.97, "rev-vdW-DF2": -2.33, "r²SCAN+rVV10 with spin–orbit coupling": -2.01}, "above_the_valence_band_eV": {"HSE06": 4.59, "screened hybrid": 5.78, "r²SCAN+rVV10": 4.07, "rev-vdW-DF2": 3.64, "r²SCAN+rVV10 with spin–orbit coupling": 4.03}, "below_the_conduction_band_eV": {"HSE06": 1.08, "screened hybrid": 1.94, "r²SCAN+rVV10": 1.13, "rev-vdW-DF2": 0.72, "r²SCAN+rVV10 with spin–orbit coupling": 1.18}, "notes_on_the_results": {"caution": ["In HSE06, r²SCAN+rVV10, rev-vdW-DF2 and r²SCAN+rVV10 with spin–orbit coupling electrons reach far into the cell's vacuum, so that state may not be bound. At the charge 0, r²SCAN+rVV10 has another shape or spin than HSE06, and rev-vdW-DF2 starts from that. At the charge 0 the same atoms were 1.3 eV lower as another defect, in HSE06, which isn't counted."]}}], "agreement_of_the_methods": "HSE06, r²SCAN+rVV10 and rev-vdW-DF2 agree on the sign of the formation energy from the elements, and span 0.35 eV, or 4% of the largest. HSE06, screened hybrid, r²SCAN+rVV10 and rev-vdW-DF2 agree on its charge at mid-gap. From the vacuum, the 4 functionals' (+2/+1) levels span 0.10 eV, or 2% of HSE06's gap. From the vacuum, the 4 functionals' (+1/0) levels span 0.23 eV, or 4% of HSE06's gap. From the vacuum, the 4 functionals' (0/-1) levels span 0.36 eV, or 6% of HSE06's gap.", "states": [{"charge": 2, "method": "HSE06", "net_spin_μB": 0, "structure": "One Y lies 1.97 Å along the normal and 1.07 Å sideways from a site of N, with 4 B at 2.26, 2.47, 2.70 and 3.18 Å and 2 N at 2.44 and 2.48 Å. The sheet bends by 0.6 Å across the cell.", "Bader_charges_e": ["Y +1.69"], "one_electron_levels_in_the_gap_eV": {"HSE06": ["1.75: empty, 49% on Y, 34% on B, 17% on N", "2.07: empty, 65% on Y, 20% on B, 14% on N", "2.47: empty, 71% on Y, 21% on B, 8% on N", "2.77: empty, 64% on Y, 27% on B, 9% on N", "3.19: empty, 76% on Y, 14% on B, 10% on N", "3.32: empty, 59% on Y, 27% on B, 14% on N", "4.37: empty, 45% on Y, 34% on B, 21% on N", "5.09: empty, 66% on B, 22% on N, 12% on Y", "5.18: empty, 70% on B, 23% on N, 7% on Y", "5.21: empty, 67% on B, 22% on N, 11% on Y"], "r²SCAN+rVV10 with spin–orbit coupling": ["1.07 (×2): empty", "1.38 (×2): empty", "1.88 (×2): empty", "2.34 (×2): empty", "2.58 (×2): empty", "2.75 (×2): empty", "3.75 (×2): empty", "4.32 (×2): empty", "4.44 (×2): empty", "4.51 (×2): empty"]}, "charge_correction_eV": 3.9, "nearest_atoms": ["Y 0.39 -0.37 2.34", "B -0.53 -1.02 0.14", "B -1.64 1.00 0.31", "B 0.97 1.29 0.92", "N -1.57 2.43 0.30", "N 0.79 -1.70 0.33", "N 2.12 0.39 0.73", "N -2.88 0.33 0.24", "N -1.67 -1.80 0.02", "N 0.91 2.58 0.41", "B 2.12 -1.02 0.37", "B -0.36 3.25 0.29", "B -2.95 -1.10 0.07"], "next_states_found": [{"higher_by_eV": {"HSE06": 0.19}, "net_spin_μB": 2, "structure": "One Y lies 1.95 Å along the normal and 0.66 Å sideways from a site of N, with 4 B at 2.39 (×2), 2.72 and 2.98 Å and 2 N at 2.71 Å. The sheet bends by 0.4 Å across the cell."}, {"higher_by_eV": {"HSE06": 0.34}, "net_spin_μB": 0, "structure": "One Y lies 1.96 Å along the normal and 0.68 Å sideways from a site of N, with 4 B at 2.40 (×2), 2.73 and 2.97 Å and 2 N at 2.69 Å. The sheet bends by 0.4 Å across the cell."}]}, {"charge": 1, "method": "HSE06", "net_spin_μB": 1, "structure": "One Y lies 1.94 Å along the normal and 1.06 Å sideways from a site of N, with 5 B at 2.31, 2.51, 2.90, 3.08 and 3.22 Å and 3 N at 2.45, 2.56 and 3.11 Å. Around a taken site of N, B–B has closed from 2.50 to 2.00 Å. The sheet bends by 0.5 Å across the cell.", "largest_moments_μB": ["Y 0.44", "B 0.32", "B 0.06"], "Bader_charges_e": ["Y +1.59"], "one_electron_levels_in_the_gap_eV": {"HSE06": ["0.63: up, filled, 53% on B, 25% on Y, 22% on N", "1.16: up, filled, 44% on B, 38% on Y, 19% on N", "2.94: up, empty, 78% on Y, 12% on B, 10% on N", "3.43: up, empty, 69% on Y, 20% on B, 11% on N", "3.70: up, empty, 66% on Y, 23% on B, 11% on N", "3.98: up, empty, 67% on Y, 19% on B, 14% on N", "4.08: up, empty, 68% on Y, 18% on B, 14% on N", "5.24: up, empty, 46% on B, 30% on Y, 24% on N", "5.54: up, empty, 68% on B, 25% on N, 6% on Y", "0.74: down, filled, 54% on B, 24% on Y, 21% on N", "2.92: down, empty, 48% on B, 36% on Y, 16% on N", "3.18: down, empty, 74% on Y, 16% on B, 10% on N", "3.67: down, empty, 74% on Y, 17% on B, 9% on N", "3.87: down, empty, 64% on Y, 25% on B, 11% on N", "4.15: down, empty, 68% on Y, 18% on B, 14% on N", "4.37: down, empty, 64% on Y, 20% on B, 16% on N", "5.43: down, empty, 49% on B, 27% on N, 24% on Y", "5.59: down, empty, 70% on B, 24% on N, 5% on Y"], "r²SCAN+rVV10 with spin–orbit coupling": ["0.52: filled", "0.65: filled", "0.92: filled", "2.28: empty", "2.43: empty", "2.66: empty", "2.70: empty", "2.97: empty", "3.01: empty", "3.21: empty", "3.32: empty", "3.44: empty", "3.48: empty", "3.77: empty", "4.56: empty", "4.83 (×2): empty", "4.87: empty", "5.00: empty", "5.06: empty", "5.12: empty", "5.18 (×2): empty"]}, "charge_correction_eV": 1.0, "nearest_atoms": ["Y -0.46 0.26 2.00", "B -0.50 0.50 -0.30", "B 1.49 0.48 -0.13", "B 0.48 -1.78 0.88", "N -1.84 -0.26 0.04", "N 2.78 -0.27 -0.08", "N 1.66 1.91 0.11", "N -0.75 1.92 0.08", "N 1.70 -2.44 0.51", "N -0.77 -2.45 0.51", "B 2.88 -1.71 0.16", "B -1.96 -1.73 0.18", "B 0.47 2.70 0.10"], "next_states_found": [{"higher_by_eV": {"HSE06": 0.08}, "net_spin_μB": 1, "structure": "One Y lies 2.08 Å along the normal and 1.18 Å sideways from a site of N, with 3 B at 2.32, 2.50 and 2.72 Å and 2 N at 2.45 and 2.60 Å. From it, that site's other neighbours are 1 B at 3.32 Å. Around a taken site of N, B–B has closed from 2.50 to 2.10 Å. The sheet bends by 0.6 Å across the cell."}, {"higher_by_eV": {"HSE06": 0.14}, "net_spin_μB": 1, "structure": "One Y lies 2.04 Å along the normal and 0.52 Å sideways from a site of N, with 3 B at 2.38, 2.42 and 2.54 Å and 2 N at 2.87 and 3.04 Å. The sheet bends by 0.7 Å across the cell."}]}, {"charge": 0, "method": "HSE06", "net_spin_μB": 0, "structure": "One Y lies 1.93 Å along the normal and 1.06 Å sideways from a site of N, with 5 B at 2.31, 2.56, 2.75, 2.95 and 3.22 Å and 3 N at 2.47, 2.54 and 2.98 Å. Of the host's atoms, these have drawn together: B–B from 2.50 to 1.81 Å. The sheet bends by 0.5 Å across the cell.", "Bader_charges_e": ["Y +1.46"], "one_electron_levels_in_the_gap_eV": {"HSE06": ["1.64: filled, 60% on B, 21% on Y, 19% on N", "2.75: filled, 53% on B, 31% on Y, 15% on N", "3.90: empty, 79% on Y, 13% on B, 9% on N", "4.71: empty, 66% on Y, 21% on B, 13% on N", "4.83: empty, 58% on Y, 29% on B, 13% on N", "5.01: empty, 62% on Y, 22% on B, 16% on N", "5.46: empty, 54% on Y, 26% on B, 20% on N"], "r²SCAN+rVV10 with spin–orbit coupling": ["1.46: filled", "1.57: filled", "2.27: filled", "2.46: filled", "3.34: empty", "3.76 (×2): empty", "3.98: empty", "4.12 (×2): empty", "4.24: empty", "4.34: empty", "4.58: empty", "4.73: empty", "5.13: empty", "5.18: empty"]}, "nearest_atoms": ["Y -0.39 0.36 1.89", "B 1.32 0.35 -0.26", "B -0.48 0.38 -0.42", "B 0.40 -1.85 0.85", "N -1.89 -0.36 -0.03", "N 2.69 -0.38 -0.18", "N 1.56 1.78 0.14", "N -0.80 1.82 -0.06", "N -0.83 -2.55 0.46", "N 1.62 -2.54 0.48", "B -2.01 -1.81 0.15", "B 2.80 -1.80 0.10", "B 0.38 2.59 0.11"], "next_states_found": [{"higher_by_eV": {"HSE06": 0.02}, "net_spin_μB": 2, "structure": "One Y lies 2.13 Å along the normal and 1.06 Å sideways from a site of N, with 4 B at 2.43, 2.54, 3.06 and 3.15 Å and 2 N at 2.60 and 2.74 Å. Of the host's atoms, these have drawn together: B–B from 2.50 to 1.93 Å. The sheet bends by 0.5 Å across the cell."}, {"higher_by_eV": {"HSE06": 0.07}, "net_spin_μB": 2, "structure": "One Y lies 2.20 Å along the normal and 0.13 Å sideways from a site of N, with 3 B at 2.44 and 2.51 (×2) Å. The sheet bends by 0.5 Å across the cell."}]}, {"charge": -1, "method": "HSE06", "net_spin_μB": 1, "structure": "One Y lies 2.06 Å along the normal and 0.99 Å sideways from a site of N, with 4 B at 2.42, 2.58, 2.77 and 3.00 Å and 3 N at 2.56, 2.76 and 3.02 Å. Of the host's atoms, these have drawn together: B–B from 2.50 to 1.78 Å. The sheet bends by 0.5 Å across the cell.", "largest_moments_μB": ["Y 0.87"], "Bader_charges_e": ["Y +0.88"], "one_electron_levels_in_the_gap_eV": {"HSE06": ["0.44: up, filled, 84% on N, 15% on B", "2.37: up, filled, 63% on B, 19% on Y, 17% on N", "3.66: up, filled, 56% on B, 28% on Y, 16% on N", "4.02: up, filled, 81% on Y, 12% on B, 7% on N", "5.41: up, empty, 63% on Y, 22% on B, 15% on N", "5.65: up, empty, 42% on Y, 35% on B, 23% on N", "0.44: down, filled, 84% on N, 15% on B", "2.52: down, filled, 65% on B, 18% on Y, 17% on N", "3.74: down, filled, 57% on B, 26% on Y, 16% on N", "5.34: down, empty, 57% on Y, 24% on B, 19% on N"], "r²SCAN+rVV10 with spin–orbit coupling": ["0.44 (×2): filled", "2.25: filled", "2.37: filled", "3.34: filled", "3.44: filled", "3.62: filled", "4.61: empty", "4.68: empty", "4.94: empty", "5.02 (×2): empty", "5.14: empty"]}, "charge_correction_eV": 1.02, "nearest_atoms": ["Y -0.33 0.37 2.06", "B 1.24 0.35 -0.22", "B -0.54 0.37 -0.34", "B 0.34 -1.84 0.91", "N -1.95 -0.37 -0.04", "N 2.63 -0.38 -0.15", "N 1.51 1.79 0.14", "N -0.86 1.81 0.02", "N -0.88 -2.55 0.46", "N 1.56 -2.54 0.50", "B -2.06 -1.80 0.16", "B 2.73 -1.80 0.13", "B 0.33 2.58 0.16"], "next_states_found": [{"higher_by_eV": {"HSE06": 0.14}, "net_spin_μB": 1, "structure": "One Y lies 2.26 Å along the normal from a site of N, with 3 B at 2.45 (×2) and 2.54 Å. The sheet bends by 0.8 Å across the cell."}, {"higher_by_eV": {"HSE06": 0.52}, "net_spin_μB": 3, "structure": "One Y lies 2.16 Å along the normal and 0.74 Å sideways from a site of N, with 4 B at 2.53 (×2), 2.60 and 3.07 Å and 2 N at 2.84 Å. Around a taken site of N, B–B has closed from 2.50 to 1.95 Å. The sheet bends by 0.5 Å across the cell."}]}], "lowest_neutral_shapes_of_the_search": [{"method": "r²SCAN+rVV10, roughly, in the small cell", "above_the_lowest_eV": 0.0, "net_spin_μB": 2, "structure": "One Y lies 2.19 Å along the normal and 0.16 Å sideways from a site of N, with 3 B at 2.44 and 2.51 (×2) Å. The sheet bends by 0.4 Å across the cell."}, {"method": "r²SCAN+rVV10, roughly, in the small cell", "above_the_lowest_eV": 0.01, "net_spin_μB": 2, "structure": "One Y lies 2.11 Å along the normal and 1.12 Å sideways from a site of N, with 4 B at 2.43, 2.55, 3.08 and 3.12 Å and 2 N at 2.57 and 2.75 Å. Around a taken site of N, B–B has closed from 2.50 to 1.97 Å. The sheet bends by 0.3 Å across the cell."}, {"method": "r²SCAN+rVV10, roughly, in the small cell", "above_the_lowest_eV": 0.12, "net_spin_μB": 0, "structure": "One Y lies 1.94 Å along the normal and 1.08 Å sideways from a site of N, with 5 B at 2.31, 2.57, 2.81, 3.06 and 3.17 Å and 3 N at 2.51 (×2) and 3.11 Å. Of the host's atoms, these have drawn together: B–B from 2.50 to 1.86 Å. The sheet bends by 0.4 Å across the cell."}, {"method": "r²SCAN+rVV10, roughly, in the small cell", "above_the_lowest_eV": 0.6, "net_spin_μB": 4, "structure": "One Y lies 2.03 Å along the normal and 0.87 Å sideways from a site of N, with 5 B at 2.40, 2.64 (×2) and 3.26 (×2) Å and 2 N at 2.71 Å. The sheet bends by 0.1 Å across the cell."}], "the_same_neutral_atoms_as_another_defect": {"lower_by_eV": {"HSE06": 1.29, "r²SCAN+rVV10": 1.38}, "method": "HSE06", "net_spin_μB": 0, "structure": "One B lies 0.94 Å along the normal and 0.22 Å sideways from a site of N, with 2 B at 1.59 Å and 1 Y at 2.57 Å. One Y lies 1.25 Å along the normal and 0.69 Å sideways from a site of B, with 4 N at 2.11 (×2) and 2.96 (×2) Å and 7 B at 2.57, 2.70 (×2), 2.88 (×2) and 3.22 (×2) Å. Those two sites are 1.44 Å apart. The sheet bends by 0.5 Å across the cell."}, "run_times": ["r²SCAN+rVV10 single point in our DFT code (50 atoms): 9 s on 4 vCPUs (AMD EPYC).", "r²SCAN+rVV10 rough relaxations of the search, up to eight in turn, in our DFT code, 23 runs (50 atoms): 51 to 646 s each on 4 vCPUs (AMD EPYC).", "relaxations with a learned potential, and not DFT (50 atoms): 47 s on one shared H100.", "relaxations with the learned potential PET-MAD, and not DFT (50 atoms): 582 s on 16 vCPUs (AMD EPYC).", "r²SCAN+rVV10 single point in our DFT code, 7 runs (162 atoms): 25 to 132 s each on 16 vCPUs (AMD EPYC).", "r²SCAN+rVV10 relaxation in our DFT code, 18 runs (162 atoms): 62 to 771 s each on 16 vCPUs (AMD EPYC).", "HSE06 single point in our DFT code (162 atoms): 16 s on one H200.", "HSE06 relaxation in our DFT code, 12 runs (162 atoms): 15 to 51 s each on one H200.", "HSE06 relaxation in our DFT code, 3 runs (162 atoms): 16 to 36 s each on one H100.", "r²SCAN+rVV10 search for a lower electronic state in our DFT code, 9 runs (162 atoms): 99 to 1,732 s each on 16 vCPUs (AMD EPYC, AMD EPYC 9755, Intel Xeon).", "HSE06 search for a lower electronic state in our DFT code, 3 runs (162 atoms): 32 to 37 s each on one H200.", "HSE06 relaxation in our DFT code, 8 runs (162 atoms): 193 to 765 s each on 16 vCPUs (AMD EPYC).", "screened hybrid single point in our DFT code (162 atoms): 33 s on one H200.", "screened hybrid single point with a search for a lower electronic state in our DFT code, 4 runs (162 atoms): 48 to 110 s each on one H200.", "rev-vdW-DF2 single point in our DFT code (162 atoms): 27 s on 16 vCPUs (AMD EPYC).", "rev-vdW-DF2 relaxation with a search for a lower electronic state in our DFT code, 5 runs (162 atoms): 94 to 379 s each on 16 vCPUs (AMD EPYC).", "r²SCAN+rVV10 spin–orbit single point in our DFT code (162 atoms): 14 s on one H200.", "r²SCAN+rVV10 spin–orbit single point with a search for a lower electronic state in our DFT code, 3 runs (162 atoms): 17 to 57 s each on one H200.", "HSE06 search for a lower electronic state in our DFT code, 4 runs (162 atoms): 619 to 4,605 s each on 16 vCPUs (AMD EPYC, Intel Xeon).", "screened hybrid single point with a search for a lower electronic state in our DFT code (162 atoms): 92 s on one H100.", "r²SCAN+rVV10 spin–orbit single point with a search for a lower electronic state in our DFT code, 2 runs (162 atoms): 25 to 28 s each on one H100.", "HSE06 search for a lower electronic state in our DFT code (162 atoms): 37 s on one H100."]}